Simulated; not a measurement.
{"stack_from_the_bottom_up": "Rh(111) | about 12 S atoms per nm² | Rh(111)", "subject": "The electrical resistance and the adhesion of a join that holds foreign atoms, such as an etch, a precursor or the air leaves, as at the floor of a via in a chip's wiring.", "series": ["Conductors on both sides of about 12 S atoms per nm² (what changes is the conductor)", "S between two crystals of Rh(111) (what changes is its amount)", "About 12 foreign atoms per nm² between two crystals of Rh(111) (what changes is their element)"], "method": {"structure": "Plane-wave PAW r²SCAN in our DFT code, at 0 K, with a smooth cutoff centred on 450 eV and no spin–orbit coupling. The slab has 99 atoms and 56 Å², with vacuum beyond it and a dipole correction. Its crystals share one plane lattice, at which each bulk was relaxed along the normal. Each lead's outer planes keep that bulk's spacing, and the upper ones move as one block. The rest was relaxed with 16 k-points in the plane and 0.2 eV of Gaussian smearing, without spin.", "search": "The learned potentials PET-MAD-XS and PET-MAD proposed forms, in 1,935 relaxations and short anneals. Those varied each crystal's translation and twin, the foreign atoms' places, and the number of each lead's atoms at its face (by whole formula units), which come from or go to its bulk. The first, independent searches ended 0.00, 0.10, 0.13 and 0.18 J/m² over PET-MAD's lowest, and others went on from their forms, so a lower one may well exist. r²SCAN relaxed 12 forms, and the lowest that kept both leads' crystals whole is given, whose start PET-MAD had put 0.10 J/m² over its own. The faces, their orientation and the repeat were chosen, and the foreign atoms were kept at the join and from forming a gas's molecules, so their loss wasn't tried.", "resistance": "Landauer transmission at zero bias between two semi-infinite perfect crystals, from plane-wave PAW DFT in our DFT code, in r²SCAN, PBEsol and LAK (the meta-GGA of Lebeda, Aschebrock and Kümmel), all on one structure. The junction's potential comes from a slab of 189 atoms, with about 15 Å or more of each crystal, k-points that span 38 Å or more, a Gaussian smearing of 0.1 eV and no search for lower electronic states. Each crystal's potential comes from a bulk run of its own. The plane waves fade out smoothly around 450 eV in r²SCAN, 360 eV in PBEsol and 570 eV in LAK. The conductance per area, G, is averaged over the electrons' energies at 300 K, with the atoms at rest, and is summed over 100 inequivalent k-points in r²SCAN, on a fixed mesh of 14×14. With G₁ and G₂ the perfect crystals' ballistic conductances, the specific resistance is 1/G − (1/G₁ + 1/G₂)/2, a formula that takes the arriving electrons' directions to be randomised. 1 fΩ m² is 10⁻¹⁵ Ω m².", "adhesion": "The work of separation is the least that was found for a cut at the join, with the foreign atoms free to take any place on either face, so a fast crack may need more. The leads' atoms only relax after each such move, though that can rebuild a face. None comes from or goes to the bulk on parting, so the faces keep any vacancies of the join. The potentials relaxed 986 partings, and r²SCAN their best 6. Those came from two independent searches, whose works differed by 0.37 J/m² (45.8%). They tried other places for the foreign atoms only in cuts that ran among them or within about a plane of the nearest, though then from any depth, and only relaxed the other cuts. Each half keeps the stack's plane lattice, and was shaken and relaxed by r²SCAN, with no other search for reconstructions. The energies are single points with 28 k-points and 0.15 eV of smearing, extrapolated to none, each with a search for lower electronic states, which tries other magnetic orders in r²SCAN only. PBEsol and RPBE use r²SCAN's structures, scaled evenly to their own mean volume of the two leads."}, "checks_and_errors": {"resistance": "This method missed its lab check. On sharp joins of 27 pairs of elemental metals, the main method differed from the resistances measured in cold, mostly sputtered multilayers by a factor of 1.8 on average, with 16 too high, and several off by over threefold. A magnet counted by a quarter of the sum of its two spins' resistances. Without the 4 pairs that mix most in those samples the mean factor was 1.6. Where two pairs' measurements differ by over 75%, it ordered them rightly 83% of the time. Through a layer of h-BN it was many orders of magnitude under the one measurement, whose transferred sheet may not have been in clean contact. We found no usable measurement for a conducting liner, a residue or a compound's join. As a second code, SIESTA with TBtrans repeated 88 of our smaller junctions in PBEsol, on the same structures and by the same formula. Of those, 53 had a liner or residue, and 81 were drawn at random. It gave no result on 2 more. It hadn't finished 2 more. Our DFT code's whole resistance differed from SIESTA's by a median 1.9%, and by at most 17%.", "adhesion": "Works of adhesion missed our lab check, on 12 similar pairs, nearly all with Cu. Clean cells at 0 K differed from the measurements, most of which were made hot, by 99% of their size on average (10 too high).", "our_tests_of_these_stacks": "In 12 stacks, longer leads with refined k-points moved the resistance by under 4%, but by 9% through graphene. In eight, denser k-points moved the work by under 1%. The structure is far less sure. Nearly tied forms have differed twofold in resistance. In ten such joins a repeat of 1.6 to 2 times the area, with nearly the same amount, changed the resistance by a median 11% and by up to 33%. It changed the work by a median 11% and by up to 43%, except that the weakest join's doubled. Those changes include any misses of the searches. In 12 drawn at random, a search of twice the effort from another seed ended over 0.01 J/m² lower twice and higher twice, by up to 0.09 J/m² (about 4% of a typical work). ", "limits": "A join with foreign atoms is in the lowest form that was found with the conductors' faces free to rearrange, and not as a process would leave it. Leads of one conductor are aligned or twinned, so their clean join has no ordinary grain boundary and little or no resistance, whereas two conductors' has its own. The repeat is too small for wide islands. Semilocal functionals can make an oxide or a halide conduct too well."}, "layers_in_r²SCAN": {"lower Rh": {"crystal": "fcc", "surface_cells": 9, "principal_strains_in_the_plane_percent": [0.0, 0.0], "strain_along_the_normal_percent": 0.0}, "S": {"atoms": {"S": 7}, "atoms_per_nm2": 12.4, "range_of_their_heights_A": 3.05}, "upper Rh": {"crystal": "fcc", "surface_cells": 9, "principal_strains_in_the_plane_percent": [0.0, 0.0], "strain_along_the_normal_percent": 0.0, "least_angle_between_its_closest_rows_and_those_of_the_crystal_below_deg": 0, "orientation": "the lower lead's, turned by 180° about the normal"}, "the_conductor's_atoms_at_the_join_beyond_two_perfect_faces": 2}, "resistance": {"by_method": {"r²SCAN": {"specific_resistance_fOhm_m2": 1.03, "conductance_per_fOhm_m2": 0.6728, "perfect_crystal's_ballistic_conductance_per_fOhm_m2": 2.17, "percent_of_channels_reflected": 69.0, "change_in_the_resistance_on_every_other_k_point_percent": 0.5}, "PBEsol": {"specific_resistance_fOhm_m2": 0.998, "conductance_per_fOhm_m2": 0.6852, "perfect_crystal's_ballistic_conductance_per_fOhm_m2": 2.17, "percent_of_channels_reflected": 68.4, "change_in_the_resistance_on_every_other_k_point_percent": 0.8}, "LAK": {"specific_resistance_fOhm_m2": 1.04, "conductance_per_fOhm_m2": 0.67, "perfect_crystal's_ballistic_conductance_per_fOhm_m2": 2.22, "percent_of_channels_reflected": 69.8, "change_in_the_resistance_on_every_other_k_point_percent": -0.1}}, "range_across_methods_as_percent_of_their_mean": 4.2, "what_it_adds_to_a_via_of_10_by_10_nm_in_r²SCAN_ohm": 10.3}, "adhesion": {"the weakest cut": {"work_of_separation_J_m2": {"r²SCAN": 0.81, "PBEsol": 1.01, "RPBE": 0.08}, "S_atoms_on_each_half": {"lower": 3, "upper": 4}, "outer_layers_of_each_relaxed_half_ending_at_its_face": {"lower": "9 Rh / 9 Rh / 3 S", "upper": "9 Rh / 4 S + 2 Rh"}, "work_functions_of_the_parted_faces_in_r²SCAN_eV": {"lower half": 5.24, "upper half": 4.76}}}, "other_low_forms": [{"r²SCAN_energy_over_the_given_form_J_m2": 0.042, "the_conductor's_atoms_at_the_join_beyond_two_perfect_faces": 0, "r²SCAN_specific_resistance_fOhm_m2": 1.37}, {"r²SCAN_energy_over_the_given_form_J_m2": 0.05, "the_conductor's_atoms_at_the_join_beyond_two_perfect_faces": 3, "r²SCAN_specific_resistance_fOhm_m2": 1.03}], "with_copper_for_comparison": {"Cu(111) | about 12 S atoms per nm² | Cu(111)": {"specific_resistance_fOhm_m2": {"r²SCAN": 4.55, "PBEsol": 3.68, "LAK": 5.47}, "work_of_separation_J_m2": {"r²SCAN": 0.66, "PBEsol": 0.71, "RPBE": 0.22}, "notes": ["On parting, 2 Cu of the leads moved by over 1 Å (up to 2.3), and the work includes whatever that rebuilding gains."]}}, "bonds_and_charges_in_r²SCAN": {"S": {"its_atoms": {"S": {"atoms": 7, "mean_bader_charge_e": -0.35, "mean_hirshfeld_moment_muB": 0.0}}, "their_neighbours": {"S-S": {"shortest_A": 3.23}, "S-Rh": {"shortest_A": 2.19, "within_2.96_A": {"for_each_atom": 6.1, "mean_A": 2.39}}}, "the_leads'_atoms_within_its_range_of_heights": {"Rh": {"atoms": 11, "mean_bader_charge_e": 0.16, "mean_hirshfeld_moment_muB": 0.0}}, "the_leads'_atoms_that_it_touches_beyond_that_range": {"Rh": {"atoms": 12, "mean_bader_charge_e": 0.05, "mean_hirshfeld_moment_muB": -0.04}}}, "the leads' deeper relaxed planes": {"lower Rh": {"Rh": {"atoms": 18, "mean_bader_charge_e": 0.0, "mean_hirshfeld_moment_muB": -0.05}}, "upper Rh": {"Rh": {"atoms": 11, "mean_bader_charge_e": 0.01, "mean_hirshfeld_moment_muB": -0.08}}}, "net_bader_charge_e_per_nm2": {"S": -4.4}}, "notes": ["From the bottom up, the repeat's layers of atoms around the S are 9 Rh / 5 Rh + 4 S / 6 Rh + 3 S (over 0.8 Å) / 9 Rh / 9 Rh, with 2.3, 2.3, 2.2 and 2.2 Å between their mean heights. The plane there that the fewest bonds between the leads' atoms cross has 24% as many as in the lower crystal, counting a bond as fading from 2.77 to 3.09 Å.", "On parting, 4 Rh of the leads moved by over 1 Å (up to 2.5), and the work includes whatever that rebuilding gains.", "A small or negative work, as in RPBE, is unsure, since these methods have no long-range dispersion and only r²SCAN relaxed the gap.", "r²SCAN found moments of up to 0.4 μB in the stack, 0.3 μB in the lower half and 0.4 μB in the upper half, counting the slab's far faces. The other methods' single points lost them, so those moments may be an artefact of r²SCAN."], "structure": {"about": "The relaxed slab. Its first 18 atoms and its next 18 are perfect crystal, which the lower and the upper lead continue.", "cell_A": [[8.0623, 0.0, 0.0], [-4.0312, 6.9822, 0.0], [0.0, 0.0, 36.0]], "atoms_A": [["Rh", 2.687, 3.103, 8.694], ["Rh", 1.344, 5.431, 8.694], ["Rh", 4.031, 0.776, 8.694], ["Rh", 5.375, 3.103, 8.694], ["Rh", 4.031, 5.431, 8.694], ["Rh", 6.719, 0.776, 8.694], ["Rh", 0.0, 3.103, 8.694], ["Rh", -1.344, 5.431, 8.694], ["Rh", 1.344, 0.776, 8.694], ["Rh", 1.344, 3.879, 6.5], ["Rh", 0.0, 6.206, 6.5], ["Rh", 2.687, 1.552, 6.5], ["Rh", 4.031, 3.879, 6.5], ["Rh", 2.687, 6.206, 6.5], ["Rh", 5.375, 1.552, 6.5], ["Rh", -1.344, 3.879, 6.5], ["Rh", -2.687, 6.206, 6.5], ["Rh", 0.0, 1.552, 6.5], ["Rh", 7.665, 0.62, 26.487], ["Rh", 4.978, 5.275, 26.487], ["Rh", 6.322, 2.947, 26.487], ["Rh", 4.978, 0.62, 26.487], ["Rh", 2.29, 5.275, 26.487], ["Rh", 3.634, 2.947, 26.487], ["Rh", 2.29, 0.62, 26.487], ["Rh", -0.397, 5.275, 26.487], ["Rh", 0.947, 2.947, 26.487], ["Rh", 6.322, 1.396, 28.681], ["Rh", 3.634, 6.05, 28.681], ["Rh", 4.978, 3.723, 28.681], ["Rh", 3.634, 1.396, 28.681], ["Rh", 0.947, 6.05, 28.681], ["Rh", 2.29, 3.723, 28.681], ["Rh", 0.947, 1.396, 28.681], ["Rh", -1.741, 6.05, 28.681], ["Rh", -0.397, 3.723, 28.681], ["Rh", 6.714, 0.785, 15.299], ["Rh", 5.35, 3.105, 15.319], ["Rh", 4.028, 5.47, 15.274], ["Rh", 1.346, 0.735, 15.229], ["Rh", 0.011, 3.105, 15.319], ["Rh", -1.341, 5.405, 15.235], ["Rh", 4.025, 0.734, 15.235], ["Rh", 2.679, 3.097, 15.198], ["Rh", 1.337, 5.469, 15.254], ["Rh", 5.38, 1.55, 13.07], ["Rh", 4.043, 3.884, 13.068], ["Rh", 2.688, 6.213, 13.074], ["Rh", -0.002, 1.552, 13.067], ["Rh", -1.346, 3.856, 13.068], ["Rh", -2.693, 6.202, 13.058], ["Rh", 2.693, 1.552, 13.063], ["Rh", 1.332, 3.88, 13.063], ["Rh", 0.008, 6.201, 13.055], ["Rh", 4.033, 2.329, 10.861], ["Rh", 2.688, 4.651, 10.87], ["Rh", 5.383, -0.001, 10.867], ["Rh", -1.343, 2.328, 10.871], ["Rh", -2.691, 4.659, 10.867], ["Rh", -0.004, -0.003, 10.87], ["Rh", 1.346, 2.328, 10.862], ["Rh", 0.004, 4.659, 10.865], ["Rh", 2.69, 0.001, 10.856], ["Rh", -1.388, 2.996, 17.877], ["Rh", 1.184, 3.157, 19.583], ["Rh", 0.598, 6.545, 17.689], ["Rh", -0.861, 5.008, 19.699], ["Rh", 2.669, 4.702, 17.512], ["Rh", 2.056, 0.561, 19.898], ["Rh", 4.463, 5.383, 19.917], ["Rh", 4.28, 2.648, 19.601], ["Rh", -0.549, 1.029, 19.748], ["Rh", -1.79, 6.05, 22.112], ["Rh", -0.391, 3.733, 22.131], ["Rh", 0.949, 1.412, 22.121], ["Rh", 3.649, 6.122, 22.224], ["Rh", 4.957, 3.737, 22.094], ["Rh", 6.349, 1.391, 22.175], ["Rh", 0.972, 6.09, 21.745], ["Rh", 2.302, 3.708, 22.138], ["Rh", 3.608, 1.392, 22.056], ["Rh", -3.066, 6.838, 24.34], ["Rh", -1.734, 4.496, 24.319], ["Rh", -0.375, 2.181, 24.334], ["Rh", 2.271, 6.818, 24.329], ["Rh", 3.631, 4.504, 24.343], ["Rh", 4.969, 2.165, 24.317], ["Rh", -0.382, 6.818, 24.276], ["Rh", 0.961, 4.51, 24.316], ["Rh", 2.306, 2.163, 24.334], ["S", 4.245, 0.307, 19.883], ["S", 6.674, 0.648, 17.564], ["S", -1.41, 5.416, 17.487], ["S", -1.649, 2.947, 20.363], ["S", 2.359, 4.907, 20.271], ["S", 1.02, 3.099, 17.318], ["Rh", -3.33, 6.64, 17.663], ["Rh", 2.673, 1.528, 17.44], ["S", 4.306, 3.107, 17.31]]}, "run_times": ["r²SCAN relaxation of a bulk crystal, in our DFT code (1 atoms): 4 s on 8 vCPUs (AMD EPYC).", "r²SCAN relaxation of the bulk crystals on their common plane lattice, in our DFT code (1 atoms): 7 s on 8 vCPUs (AMD EPYC).", "search for the stack's forms with the learned potentials PET-MAD-XS and PET-MAD, 7 runs (96 atoms): 960 to 3,096 s each on 16 vCPUs (AMD EPYC, Intel Xeon).", "r²SCAN relaxation of the stack, in our DFT code, 12 runs (93 to 101 atoms): 340 to 2,951 s each on 16 vCPUs (AMD EPYC, Intel Xeon).", "r²SCAN single point of a strained bulk crystal, in our DFT code (1 atoms): 16 s on 8 vCPUs (AMD EPYC).", "r²SCAN single point, in our DFT code, 5 runs (48 to 100 atoms): 871 to 5,645 s each on 16 vCPUs (AMD EPYC, Intel Xeon, Intel Xeon Platinum 8259CL).", "search for the weakest cut with the learned potentials PET-MAD-XS and PET-MAD, 2 runs (99 atoms): 289 to 776 s each on 16 vCPUs (AMD EPYC, Intel Xeon).", "r²SCAN relaxation of one of the parted halves, in our DFT code, 12 runs (39 to 60 atoms): 93 to 486 s each on 16 vCPUs (AMD EPYC, Intel Xeon).", "PBEsol relaxation of a bulk crystal, in our DFT code (1 atoms): 9 s on 8 vCPUs (AMD EPYC).", "PBEsol single point, in our DFT code, 2 runs (48 to 51 atoms): 104 to 427 s each on 16 vCPUs (AMD EPYC, Intel Xeon).", "RPBE relaxation of a bulk crystal, in our DFT code (1 atoms): 6 s on 8 vCPUs (AMD EPYC).", "RPBE single point, in our DFT code, 2 runs (48 to 51 atoms): 386 to 1,609 s each on 16 vCPUs (Intel Xeon, Intel Xeon 6975P-C).", "PBEsol single point, in our DFT code (99 atoms): 20 s on one H100.", "RPBE single point, in our DFT code (99 atoms): 34 s on one H100.", "r²SCAN transmission in our DFT code, 3 runs (187 to 190 atoms): 94 to 108 s each on one H100.", "PBEsol transmission in our DFT code (189 atoms): 86 s on one H100.", "LAK transmission in our DFT code (189 atoms): 115 s on one H100."]}